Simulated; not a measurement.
{"formula": "Ta6O13(TeO3)2", "space_group": "P6_3/m", "property": "point defect", "of": {"defect": "F on O's site", "site": ["O", "12i", 0.0007, 0.7536, 0.1567]}, "method": {"name": "HSE06 supercell at one k-point, with the atoms held where r²SCAN+rVV10 left them after a search in PBEsol, and corrected for its size", "program": "VASP 6.6.1, with our DFT code for the band gap and the permittivities, and pydefect 0.10.1 for the correction"}, "notes": ["Charges from +1 to −1 were calculated, in a supercell of 162 atoms whose images lie 10.8 Å apart. There, at one mean-value k-point, away from Γ, VASP relaxed twelve defect structures with PBEsol, and then, with r²SCAN+rVV10, the best at each charge that the defect held. A relaxation stops, often at its first step in the second functional, once it is predicted to gain under 4 meV more in the first or 8 meV in the second, and that gain is counted. One that runs out of steps may have up to 50 meV left. The size correction (after Kumagai and Oba) uses a static permittivity of 25 to 31 by axis. Of three sites it is on the one that is lowest at a charge of +1, by 0.16 and 0.40 eV in PBEsol. Its other charges were started only there, and on another site its levels may differ. Of the five sites that O has, only three were calculated.", "Only the nearest neighbours are listed, so longer bonds may be left out.", "In such a compound of Ta, HSE06's gap may be too wide as well as too narrow, and the levels' depths err with it.", "The remaining notes are on the crystal's structure and ground state.", "In a wide-gap oxide of Ti, V, Nb, Ta, Mo or W, the gap in r²SCAN+rVV10 is typically 0 to 15% below the measured edge of absorption, by our tests."], "caution": "Some of these results are doubtful; see the notes after them.", "structure": {"cell": {"a": 6.228, "c": 20.575}, "sites": [["Ta", "12i", 0.0015, 0.3615, 0.1588], ["Te", "4f", "1/3", "2/3", 0.5123], ["O", "4f", "1/3", "2/3", 0.1384], ["O", "4f", "1/3", "2/3", 0.6672], ["O", "6h", 0.036, 0.415, 0.25], ["O", "12i", 0.0007, 0.7536, 0.1567], ["O", "12i", 0.057, 0.6324, 0.561]], "relaxed_in": "r²SCAN+rVV10", "starting_structure": "a guess, made by putting other elements into another crystal's structure, and relaxing or resizing it with learned potentials"}, "values": {"host_band_gap_eV": 4.33, "stable_charges": [1, 0], "transition_levels": [{"charges": "+1/0", "above_valence_band_eV": null, "below_conduction_band_eV": null}]}, "ground_state": {"method": "r²SCAN+rVV10", "program": "our DFT code", "energy_above_hull_meV_per_atom": 0, "magnetic_order": "none"}, "notes_on_the_results": {"notes": ["VASP then ran HSE06 on two of the defect's structures and on the perfect cell, with the atoms held. Those are the states that were stable in r²SCAN or might become so, and the hybrid hasn't tested any other charge. The valence-band top is the perfect cell's highest level, moved by r²SCAN's step from its k-point to the true top, and the gap of 4.3 eV is HSE06's by our DFT code. These values leave out spin–orbit coupling, which narrows the ground state's gap by 0.05 eV.", "A carrier is widely spread in the hybrid. In so small a cell its exchange with itself and the size correction then make its level too deep, so that isn't settled.", "As the Fermi level rises through the gap, the defect's charge goes from +1 to 0. (+1/0) isn't settled, and came out 4.12 eV above the valence-band top and 0.21 eV below the conduction-band bottom. No negative state was found to be stable in the gap.", "Counting from the valence-band top, the study from r²SCAN+rVV10's energies, in the same gap, has (+1/0) not settled.", "At a charge of +1, it has 2 Ta at 2.10 to 2.13 Å and 3 O at 2.41 to 2.53 Å, where O had 2 Ta at 1.99 Å and 3 O at 2.40 to 2.66 Å. At a charge of 0, with one unpaired electron, it has 2 Ta at 2.12 Å and 3 O at 2.40 to 2.54 Å, where O had 2 Ta at 1.99 Å and 3 O at 2.40 to 2.66 Å.", "At a charge of 0 a carrier has a wide orbital, which in so small a cell gains up to 0.06 eV too much by exchange with itself, so it may be bound that much less. At a charge of 0 the structure wasn't relaxed in the hybrid, and may spread the electron too far in so polar a crystal, so its level may be deeper.", "At a charge of −1 the extra electrons spread widely from each of the search's usual starting structures that settled in PBEsol, whose conduction band lies too low. So four distorted starting structures were relaxed again at a k-point where that band lies 0.06 eV higher. None gave a settled structure with those electrons localised in the gap. A DX centre isn't ruled out."], "on_the_method": {"known_error": "Twenty donors' levels were 0.13 eV from measured ones on average, but the eight deeper than 0.1 eV were 0.3 off and the worst 1.2."}}, "run_times": {"this_property": ["Our DFT code, r²SCAN single point, 2 runs (54 atoms): 13 s (32 k-points) and 17 s (72 k-points) on 16 vCPUs.", "Our DFT code, r²SCAN single point with band energies, 4 runs (54 atoms): from 15 s (50 k-points, bands at 4 k-points) to 25 s (32 k-points, bands at 25 k-points) on 16 vCPUs (AMD EPYC), summing to 86 s.", "Our DFT code, HSE06 single point with band energies (54 atoms, 9 k-points, bands at 3 k-points): 2.7 min on 32 vCPUs (AMD EPYC).", "Our DFT code, r²SCAN DFPT Γ-point phonons, permittivity and Born charges with their ground state (54 atoms, 32 k-points, further k-points of its own for the field's response): 5.2 min on 16 vCPUs (AMD EPYC).", "pydefect, finite-size charge corrections, 17 runs: 2 to 7 s each on 4 vCPUs, summing to 53 s.", "Its runs, timed or not, include those on the perfect crystal, and the semilocal search for the defect's structures."]}}